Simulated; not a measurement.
{"formula": "Ba5Co5O13F", "space_group": "Cc", "property": "effective masses", "method": {"name": "r²SCAN+U without spin–orbit coupling or phonons, as the bare bands' conductivity masses, averaged over each edge's carriers at 300 K", "program": "The DFT code and BoltzTraP2 26.3.1"}, "notes": ["A carrier's mass is the harmonic mean over directions.", "The distance to the next band is the least at one k-point, among the states within 0.1 eV of the edge.", "The moments are held in their order, which a real crystal may have lost at 300 K. Another order, even of nearly the same energy, can halve or double a heavy mass.", "Values are capped at 50 mₑ. A heavier mass is only rough, and the interpolation's noise can make it far too light.", "These masses can depend strongly on the U, and with the same U two codes differed by a quarter in one of our tests. Real carriers in such a crystal may hop as small polarons, which are left out.", "Coordinates of k are in the reciprocal axes of the conventional cell.", "The remaining notes are on the crystal's structure and ground state.", "In our tests on oxides, the gap in r²SCAN with a U missed measured ones by 0.5 eV on average, and was about as often too wide as too narrow.", "r²SCAN+U can choose the wrong magnetic order, or give one to a crystal that really has none.", "With a U, an order of the d orbitals can distort a crystal far more than it really does."], "caution": "Some of these results are doubtful; see the notes after them.", "values": {"electron_mass_mₑ": 7.3, "electron_masses_by_direction_mₑ": {"along b": 4.1, "along a": 5.9, "along c": "over 50"}, "electron_density_of_states_mass_mₑ": 3.8, "effective_density_of_conduction_states_at_300_K_per_cm3": 1.9e+20, "conduction_bottom_at": "zone-boundary point k = (0.5, 0.5, 0)", "distance_to_the_next_conduction_band_of_its_spin_eV": 0.2, "hole_mass_mₑ": 19, "hole_masses_by_direction_mₑ": {"along b": 9.4, "along a": 20, "along c": "over 50"}, "hole_density_of_states_mass_mₑ": 6.8, "effective_density_of_valence_states_at_300_K_per_cm3": 4.4e+20, "valence_top_at": "zone-boundary point k = (0.5, 0.5, 0)", "distance_to_the_next_valence_band_of_its_spin_eV": 0.07}, "structure": {"cell": {"a": 5.777, "b": 9.884, "c": 24.041, "beta": 90.54}, "sites": [["Ba", "4a", 0, 0.0082, 0], ["Ba", "4a", 0.03, 0.3291, 0.6121], ["Ba", "4a", 0.0393, 0.3403, 0.3829], ["Ba", "4a", 0.0421, 0.3383, 0.2089], ["Ba", "4a", 0.0443, 0.328, 0.7844], ["Co", "4a", 0.0254, 0.3394, 0.0692], ["Co", "4a", 0.0318, 0.0068, 0.142], ["Co", "4a", 0.041, 0.3248, 0.9262], ["Co", "4a", 0.0418, 0.0062, 0.3519], ["Co", "4a", 0.0435, 0.0048, 0.2477], ["O", "4a", 0.0216, 0.1625, 0.0985], ["O", "4a", 0.031, 0.1576, 0.8961], ["O", "4a", 0.042, 0.1418, 0.6964], ["O", "4a", 0.0474, 0.1527, 0.3008], ["O", "4a", 0.106, 0.2964, 0.9968], ["O", "4a", 0.26, 0.0836, 0.5888], ["O", "4a", 0.2655, 0.0799, 0.2004], ["O", "4a", 0.269, 0.07, 0.7969], ["O", "4a", 0.2789, 0.4211, 0.0968], ["O", "4a", 0.2808, 0.0871, 0.408], ["O", "4a", 0.2821, 0.4135, 0.8977], ["O", "4a", 0.3172, 0.4184, 0.7017], ["O", "4a", 0.3205, 0.4285, 0.2951], ["F", "4a", 0.0997, 0.3626, 0.4966]], "relaxed_in": "r²SCAN+U (U = 2.3 eV on Co)", "starting_structure": "a calculated one from the Materials Project"}, "ground_state": {"method": "r²SCAN+U", "program": "dft", "energy_above_hull_meV_per_atom": 13, "magnetic_order": "antiferromagnetic", "kind_of_order_is_decided_in_this_method": false}, "notes_on_the_results": {"notes": ["Electrons, whose edge lies at the zone-boundary point k = (0.5, 0.5, 0): 4.14 mₑ along b, 5.86 along a and over 100000 along c, with a harmonic mean of 7.27. Their density-of-states mass, with all bands and valleys, is 3.85 mₑ. At the edge's own wavevector, the next band of its spin lies 0.41 eV higher. Among the states within 0.1 eV of the edge, that vertical distance falls to about 0.20 eV.", "Holes, whose edge lies at the zone-boundary point k = (0.5, 0.5, 0): 9.36 mₑ along b, 19.7 along a and over 47000 along c, with a harmonic mean of 19.0. Their density-of-states mass, with all bands and valleys, is 6.77 mₑ. At the edge's own wavevector, the next band of its spin lies 0.22 eV lower. Among the states within 0.1 eV of the edge, that vertical distance falls to about 0.07 eV.", "HSE06 puts the conduction bottom at zone-boundary point k = (0.5, 0.5, −0.5), so the electrons' masses may differ from these.", "HSE06 puts the valence top at zone-boundary point k = (0.5, 0.5, −0.5), so the holes' masses may differ from these.", "The gap of these bands, 0.92 eV, is well under HSE06's, 2.00, but HSE06 can overstate the gaps of such compounds, so either may be the nearer.", "The remaining notes are on the crystal's structure and ground state.", "The crystal's relaxation began in space group Ama2 with 48 atoms in the primitive cell, and didn't keep that symmetry."], "on_the_method": {"known_error": "We have no test on magnets or on bands as narrow as its electrons' and holes', whose masses depend strongly on the functional and the U, and whose real carriers often hop as small polarons."}}, "run_times": {"this_property": ["r²SCAN+U single point with band energies, 7 runs (48 atoms, 60 k-points, spin-polarised): from 2.5 min (bands at 1 k-point) to 18 min (bands at 160 k-points) on 16 vCPUs (Intel Xeon), summing to 68 min.", "BoltzTraP2, band interpolation and Boltzmann transport (48 atoms, 32 bands, 204 irreducible k-points): 6 s on 4 vCPUs (AMD EPYC).", "Together these used 18 vCPU-hours."]}}